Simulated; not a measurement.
{"material": "Sc₃Si₅ on AlAs(001)", "family": "semiconductors under one contact", "design": {"semiconductor": "AlAs", "face": "(001)", "contact": "Sc3Si5"}, "name": "Sc₃Si₅ on AlAs(001)", "semiconductor": "AlAs", "semiconductor_face": "(001)", "contact": "Sc3Si5", "contact_structure": "AlB₂ type with ordered vacancies", "contact_space_group": "P-62m", "spin": "none, so any magnetic order is left out", "terminating_element": null, "segregated_element": null, "method": "Periodic cells of alternating semiconductor and contact, each with two interfaces and its own orientation of the contact, which takes the strain. The learned potential PET-MAD chose each cell's endings and arrangement. Our DFT code then relaxed all but the semiconductor's middle in r²SCAN (PAW, 480 eV). A barrier joins r²SCAN's Fermi level to the bulk's HSE06 band edges through the electrostatic potential in that middle, with spin–orbit coupling in the valence edge. It and the interface energy are means of the cell's two interfaces. The interface energy is against the bulk semiconductor and the strained contact, whose strain energy is the learned potential's, at the chemical potentials given, which are in the middle of any range that is left free, and against the pure element for any added atoms. That with no reservoir has each cell at the potentials that favour it least, of those that the two crystals allow. A relaxation has settled once its forces are under 0.12 eV/Å and the next step promises under 0.03 eV, or once they are under 0.35 eV/Å and two steps have gained under 0.03 eV.", "check_against_measurements": {"summary": "The calculated electron barriers were compared with 84 published values, for cleanly laid metals and a few silicides on 16 semiconductors, and their difference between two semiconductors under one contact was 0.42 eV off (root mean square), or 0.38 eV without two partly finished cases. Diamond, SiC, GaN and ZnO were then set aside, as their barriers had been 0.6 to 1.2 eV off in separate checks of changing the contact, and on the other eleven it was 0.30 eV off, against 0.58 eV for predicting none, with barriers that were 0.16 eV too low on average, and nearly 0.4 eV on ZnS, ZnTe and CdTe. The difference between two contacts on one III–V crystal was worse than predicting none, and so was that between two nitrides or other such compounds on Si or Ge. On Ge, counting a later comparison, six of the seven contacts that were calculated under 0.35 eV measure 0.49 to 0.60. The ordered alloys, InAs, GaSb, AlSb, AlP, BP, BAs, BeTe, CdSe, the polar faces of CdS, compound contacts on any of these but Si and Ge, hole barriers, interface energies and the effect of changing the face are unchecked.", "properties": {"electron barrier": {"bar": "missed, with an error in a change of 0.42 eV, against a bar of 0.40 and 1.50 for predicting no change, once two partly finished cases are counted", "least_change_taken_as_resolved": "0.45 eV"}}, "failed": {"a barrier's change between two contacts on one III–V crystal": "an error in a change of 0.22 eV, against a bar of 0.40 and 0.17 for predicting no change", "a barrier's change between two nitrides or other such compounds on Si or Ge": "an error in a change of 0.36 eV, against a bar of 0.40 and 0.26 for predicting no change"}}, "notes": ["arsenic's chemical potential is against its layers as r²SCAN relaxed them, which lie much further apart than in grey arsenic", "every interface is clean and at 0 K; the search lets the outer 3 to 4 Å of each crystal mix, which for a reactive metal can take up most or all of the contact, as that may be only 11 Å thick", "the search is short and can miss the lowest arrangement, and the barriers have no image lowering or band bending", "the k-mesh is shifted to leave out the zone's centre, so states at a band's very edge aren't sampled; a negative barrier means that the Fermi level lies in the band, and its size is rough", "VASP supplied the band edges' small steps from the k-mesh to the true extrema, and the spin–orbit shift"], "caution": "Some of these results are doubtful; see the notes after them.", "electron_barrier_eV": 0.72, "hole_barrier_eV": 1.27, "hse06_band_gap_eV": 1.99, "interface_energy_J_per_m2": 0.36, "interface_energy_with_no_reservoir_J_per_m2": 1.2, "values_are": "means over the cells", "cells_without_a_result": 0, "barrier_standard_error_eV": 0.14, "barrier_standard_error_is": "from the 0.14 eV by which such a contact's cells usually scatter", "chemical_potentials_against_the_elements_eV": {"Al": -0.63, "As": -0.63, "Sc": -0.86, "Si": -0.51}, "cells": [{"contact_face": "(10-10)", "contact_strains_percent": [3.3, -4.5], "area_angstrom2": 96.7, "formula": "Al48As54Sc38Si51", "electron_barrier_eV": 0.72, "hole_barrier_eV": 1.27, "interface_energy_J_per_m2": 0.36, "rough_electron_barriers_at_the_semiconductors_upper_and_lower_faces_from_the_field_in_its_middle_eV": [0.77, 0.67], "k_mesh": [4, 2, 1], "largest_force_eV_per_angstrom": 0.093, "relaxation_settled": true, "thickest_mixed_layer_angstrom": 1.6, "contact_atoms": 89, "contact_atoms_over_3.6_angstrom_from_the_semiconductors": 63, "structure_from_the_learned_potential": {"lattice_angstrom": [[8.028, 0.0, 0.0], [0.0, 12.041, 0.0], [0.019, -6.103, 40.772]], "species": ["Si", "Si", "Si", "Si", "Sc", "Sc", "Sc", "Sc", "Si", "Si", "Si", "Si", "Sc", "Sc", "Sc", "Sc", "Si", "As", "As", "As", "As", "As", "As", "Sc", "Al", "Al", "Al", "Al", "Al", "Al", "As", "As", "As", "As", "As", "As", "Al", "Al", "Al", "Al", "Al", "Al", "As", "As", "As", "As", "As", "As", "Al", "Al", "Al", "Al", "Al", "Al", "As", "As", "As", "As", "As", "As", "Al", "Al", "Al", "Al", "Al", "Al", "As", "As", "As", "As", "As", "As", "Al", "Al", "Al", "Al", "Al", "Al", "As", "As", "As", "As", "As", "As", "Al", "Al", "Al", "Al", "Al", "Al", "As", "As", "As", "As", "As", "As", "Al", "Al", "Al", "Al", "Al", "Al", "As", "As", "As", "As", "As", "As", "Al", "Al", "Al", "Al", "Al", "Al", "As", "Si", "As", "As", "As", "As", "Sc", "As", "Si", "Sc", "Sc", "Sc", "Sc", "Si", "Si", "Si", "Si", "Si", "Si", "Si", "Si", "Sc", "Sc", "Sc", "Sc", "Sc", "Sc", "Sc", "Sc", "Si", "Si", "Si", "Si", "Si", "Si", "Si", "Si", "Sc", "Sc", "Sc", "Sc", "Si", "Si", "Si", "Si", "Si", "Si", "Si", "Si", "Si", "Si", "Si", "Si", "Sc", "Sc", "Sc", "Sc", "Sc", "Sc", "Sc", "Sc", "Si", "Si", "Si", "Si", "Si", "Si", "Si", "Si", "Sc", "Sc", "Sc", "Sc", "Si", "Si", "Si", "Si"], "cartesian_positions_angstrom": [[4.016, 10.393, -15.135], [-0.0, 10.371, -14.724], [4.014, 4.384, -15.015], [8.026, 4.262, -14.763], [6.045, 0.164, -14.915], [1.983, 0.162, -14.916], [1.94, 6.188, -14.862], [6.088, 6.188, -14.862], [4.014, 8.096, -14.695], [8.026, 8.056, -14.561], [4.017, 2.059, -14.633], [8.031, 1.962, -14.252], [5.973, 9.214, -13.102], [2.055, 9.211, -13.1], [5.931, 3.476, -13.019], [2.097, 3.475, -13.017], [4.01, 12.032, -12.953], [2.233, 6.255, -12.163], [5.793, 6.253, -12.164], [8.025, 9.711, -11.366], [4.016, 2.019, -11.414], [8.028, 2.686, -11.367], [4.011, 9.959, -11.268], [4.016, 7.334, -10.594], [6.06, 2.094, -9.964], [1.97, 2.097, -9.963], [6.125, 10.037, -9.887], [1.897, 10.038, -9.884], [1.261, 5.941, -9.947], [6.766, 5.944, -9.946], [2.049, 7.965, -8.546], [5.974, 7.965, -8.545], [6.048, 0.052, -8.573], [1.979, 0.053, -8.574], [2.03, 4.058, -8.513], [6.003, 4.056, -8.515], [4.013, 0.037, -7.153], [8.027, 7.986, -7.111], [8.027, 0.012, -7.107], [8.029, 3.974, -7.108], [4.016, 4.046, -7.085], [4.01, 8.019, -7.033], [4.014, 2.015, -5.698], [4.014, 6.02, -5.649], [4.013, 10.074, -5.707], [8.028, 1.99, -5.672], [8.027, 5.993, -5.694], [8.028, 10.02, -5.717], [6.021, 10.034, -4.257], [6.021, 2.007, -4.257], [6.021, 6.021, -4.257], [2.007, 10.034, -4.257], [2.007, 2.007, -4.257], [2.007, 6.021, -4.257], [6.021, 0.0, -2.838], [6.021, 4.014, -2.838], [6.021, 8.028, -2.838], [2.007, 12.041, -2.838], [2.007, 4.014, -2.838], [2.007, 8.028, -2.838], [0.0, 8.028, -1.419], [0.0, 0.0, -1.419], [0.0, 4.014, -1.419], [4.014, 8.028, -1.419], [4.014, 0.0, -1.419], [4.014, 4.014, -1.419], [0.0, 10.034, 0.0], [0.0, 2.007, 0.0], [0.0, 6.021, 0.0], [4.014, 10.034, 0.0], [4.014, 2.007, 0.0], [4.014, 6.021, 0.0], [2.007, 6.021, 1.419], [2.007, 10.034, 1.419], [2.007, 2.007, 1.419], [6.021, 6.021, 1.419], [6.021, 10.034, 1.419], [6.021, 2.007, 1.419], [2.007, 8.028, 2.838], [2.007, 0.0, 2.838], [2.007, 4.014, 2.838], [6.021, 8.028, 2.838], [6.021, 0.0, 2.838], [6.021, 4.014, 2.838], [4.014, 4.014, 4.257], [4.014, 8.028, 4.257], [4.014, 0.0, 4.257], [8.028, 4.014, 4.257], [8.028, 8.028, 4.257], [8.028, 0.0, 4.257], [3.996, 6.018, 5.686], [4.022, 10.05, 5.684], [4.023, 1.992, 5.685], [8.043, 6.018, 5.689], [8.02, 10.05, 5.686], [8.02, 1.993, 5.688], [6.018, 6.014, 7.068], [2.009, 10.02, 7.077], [2.01, 2.025, 7.08], [6.02, 10.074, 7.114], [6.02, 1.979, 7.117], [2.006, 6.011, 7.139], [6.022, 8.045, 8.455], [6.024, 3.995, 8.48], [2.0, 8.06, 8.527], [2.01, 0.001, 8.517], [2.003, 3.972, 8.547], [6.021, 0.006, 8.648], [4.049, 8.162, 9.869], [7.983, 8.119, 9.912], [4.05, 3.878, 9.904], [7.987, 3.908, 9.947], [0.099, 0.021, 10.015], [3.919, 0.025, 10.018], [4.078, 6.038, 11.174], [7.948, 6.026, 11.177], [8.005, 10.045, 11.51], [4.043, 10.024, 11.514], [8.01, 1.98, 11.558], [4.038, 2.011, 11.563], [6.012, 11.982, 12.18], [1.96, 6.05, 12.53], [6.045, 5.995, 12.615], [6.066, 8.802, 13.156], [2.002, 3.137, 13.175], [6.063, 3.189, 13.177], [2.006, 9.058, 13.202], [4.087, 10.443, 14.568], [8.004, 10.426, 14.613], [8.045, 4.315, 14.748], [4.032, 4.294, 14.727], [4.042, 1.944, 14.844], [0.021, 1.961, 14.902], [4.033, 8.089, 14.919], [0.017, 8.071, 14.968], [2.04, 6.208, 15.261], [2.028, 0.16, 15.29], [6.023, 6.204, 15.306], [6.046, 0.207, 15.432], [6.047, 9.188, 16.758], [6.042, 3.176, 16.728], [2.017, 9.181, 16.779], [2.022, 3.167, 16.735], [0.031, 11.112, 16.891], [0.029, 5.119, 16.927], [4.023, 11.102, 16.868], [4.022, 5.106, 16.907], [0.027, 1.379, 17.313], [0.02, 7.429, 17.368], [4.027, 1.357, 17.244], [4.035, 7.404, 17.272], [6.061, -0.063, 18.729], [6.058, 5.962, 18.726], [2.004, -0.061, 18.729], [2.006, 5.968, 18.728], [0.019, 9.655, 18.742], [0.024, 3.588, 18.729], [4.038, 9.632, 18.689], [4.033, 3.583, 18.682], [0.02, 1.278, 20.174], [0.018, 7.292, 20.166], [4.032, 1.345, 20.006], [4.034, 7.37, 20.006], [0.022, 11.008, 20.786], [0.02, 4.974, 20.775], [4.032, 11.117, 20.566], [4.033, 5.096, 20.554], [5.996, 3.143, 20.557], [6.006, 9.165, 20.565], [2.07, 3.144, 20.563], [2.06, 9.164, 20.562], [6.074, 0.206, 22.236], [6.084, 6.239, 22.231], [1.991, 0.207, 22.239], [1.98, 6.241, 22.233], [0.019, 2.584, 22.28], [0.02, 8.531, 22.306], [4.034, 2.131, 22.285], [4.033, 8.176, 22.28], [0.02, 4.834, 23.688], [0.022, 10.781, 23.642], [4.034, 4.435, 22.886], [4.034, 10.464, 22.901], [6.021, 3.006, 24.187], [5.987, 9.035, 24.205], [2.043, 3.006, 24.191], [2.079, 9.035, 24.207], [0.018, 1.054, 24.072], [0.018, 7.134, 24.183], [4.036, 0.65, 24.134], [4.035, 6.714, 24.106]]}, "structure_relaxed_in_r2scan": {"lattice_angstrom": [[8.028, 0.0, 0.0], [0.0, 12.041, 0.0], [0.015, -6.16, 40.791]], "species": ["Si", "Si", "Si", "Si", "Sc", "Sc", "Sc", "Sc", "Si", "Si", "Si", "Si", "Sc", "Sc", "Sc", "Sc", "Si", "As", "As", "As", "As", "As", "As", "Sc", "Al", "Al", "Al", "Al", "Al", "Al", "As", "As", "As", "As", "As", "As", "Al", "Al", "Al", "Al", "Al", "Al", "As", "As", "As", "As", "As", "As", "Al", "Al", "Al", "Al", "Al", "Al", "As", "As", "As", "As", "As", "As", "Al", "Al", "Al", "Al", "Al", "Al", "As", "As", "As", "As", "As", "As", "Al", "Al", "Al", "Al", "Al", "Al", "As", "As", "As", "As", "As", "As", "Al", "Al", "Al", "Al", "Al", "Al", "As", "As", "As", "As", "As", "As", "Al", "Al", "Al", "Al", "Al", "Al", "As", "As", "As", "As", "As", "As", "Al", "Al", "Al", "Al", "Al", "Al", "As", "Si", "As", "As", "As", "As", "Sc", "As", "Si", "Sc", "Sc", "Sc", "Sc", "Si", "Si", "Si", "Si", "Si", "Si", "Si", "Si", "Sc", "Sc", "Sc", "Sc", "Sc", "Sc", "Sc", "Sc", "Si", "Si", "Si", "Si", "Si", "Si", "Si", "Si", "Sc", "Sc", "Sc", "Sc", "Si", "Si", "Si", "Si", "Si", "Si", "Si", "Si", "Si", "Si", "Si", "Si", "Sc", "Sc", "Sc", "Sc", "Sc", "Sc", "Sc", "Sc", "Si", "Si", "Si", "Si", "Si", "Si", "Si", "Si", "Sc", "Sc", "Sc", "Sc", "Si", "Si", "Si", "Si"], "cartesian_positions_angstrom": [[4.015, 10.429, -15.126], [-0.0, 10.376, -14.696], [4.013, 4.396, -14.953], [8.027, 4.305, -14.72], [6.09, 0.172, -14.95], [1.937, 0.172, -14.955], [1.94, 6.198, -14.88], [6.086, 6.2, -14.879], [4.014, 8.116, -14.688], [8.027, 8.054, -14.533], [4.013, 2.054, -14.645], [8.027, 1.984, -14.3], [5.98, 9.172, -13.072], [2.047, 9.173, -13.074], [5.917, 3.5, -13.017], [2.11, 3.5, -13.016], [4.01, 12.096, -13.022], [2.296, 6.242, -12.153], [5.732, 6.243, -12.153], [8.027, 9.853, -11.372], [4.014, 2.028, -11.41], [8.028, 2.678, -11.372], [4.013, 9.998, -11.26], [4.013, 7.377, -10.544], [6.072, 2.076, -9.972], [1.956, 2.076, -9.972], [6.127, 10.011, -9.883], [1.899, 10.01, -9.883], [1.256, 5.923, -9.965], [6.771, 5.924, -9.963], [2.031, 7.948, -8.522], [5.995, 7.949, -8.521], [6.048, 0.033, -8.568], [1.978, 0.033, -8.569], [2.033, 4.039, -8.514], [5.995, 4.038, -8.514], [4.013, 0.034, -7.158], [8.027, 7.982, -7.094], [8.027, 0.004, -7.105], [8.028, 3.97, -7.123], [4.014, 4.039, -7.094], [4.013, 8.014, -7.044], [4.014, 2.012, -5.688], [4.014, 6.017, -5.647], [4.014, 10.068, -5.702], [8.028, 1.991, -5.665], [8.028, 5.985, -5.684], [8.028, 10.018, -5.699], [6.021, 10.034, -4.257], [6.021, 2.007, -4.257], [6.021, 6.021, -4.257], [2.007, 10.034, -4.257], [2.007, 2.007, -4.257], [2.007, 6.021, -4.257], [6.021, 0.0, -2.838], [6.021, 4.014, -2.838], [6.021, 8.028, -2.838], [2.007, 12.041, -2.838], [2.007, 4.014, -2.838], [2.007, 8.028, -2.838], [0.0, 8.028, -1.419], [0.0, 0.0, -1.419], [0.0, 4.014, -1.419], [4.014, 8.028, -1.419], [4.014, 0.0, -1.419], [4.014, 4.014, -1.419], [0.0, 10.034, 0.0], [0.0, 2.007, 0.0], [0.0, 6.021, 0.0], [4.014, 10.034, 0.0], [4.014, 2.007, 0.0], [4.014, 6.021, 0.0], [2.007, 6.021, 1.419], [2.007, 10.034, 1.419], [2.007, 2.007, 1.419], [6.021, 6.021, 1.419], [6.021, 10.034, 1.419], [6.021, 2.007, 1.419], [2.007, 8.028, 2.838], [2.007, 0.0, 2.838], [2.007, 4.014, 2.838], [6.021, 8.028, 2.838], [6.021, 0.0, 2.838], [6.021, 4.014, 2.838], [4.014, 4.014, 4.257], [4.014, 8.028, 4.257], [4.014, 0.0, 4.257], [8.028, 4.014, 4.257], [8.028, 8.028, 4.257], [8.028, 0.0, 4.257], [3.998, 6.019, 5.677], [4.021, 10.05, 5.672], [4.022, 1.994, 5.674], [8.043, 6.019, 5.68], [8.025, 10.049, 5.678], [8.026, 1.996, 5.681], [6.018, 6.015, 7.073], [2.014, 10.033, 7.086], [2.016, 2.013, 7.091], [6.02, 10.08, 7.108], [6.02, 1.977, 7.113], [2.01, 6.014, 7.138], [6.021, 8.049, 8.44], [6.024, 3.998, 8.469], [2.003, 8.061, 8.517], [2.033, -0.0, 8.528], [2.005, 3.977, 8.535], [6.029, 0.008, 8.62], [4.052, 8.172, 9.872], [7.984, 8.114, 9.903], [4.051, 3.869, 9.904], [7.991, 3.903, 9.937], [0.094, 0.016, 9.997], [3.958, 0.022, 10.034], [4.082, 6.041, 11.159], [7.96, 6.023, 11.172], [8.021, 10.03, 11.478], [4.063, 10.028, 11.511], [8.026, 1.988, 11.529], [4.049, 2.015, 11.547], [6.135, 11.988, 12.296], [1.967, 6.069, 12.526], [6.052, 5.981, 12.637], [6.057, 8.781, 13.132], [2.006, 3.15, 13.204], [6.05, 3.186, 13.187], [2.005, 9.03, 13.208], [4.086, 10.449, 14.604], [7.978, 10.42, 14.636], [8.031, 4.292, 14.752], [4.029, 4.278, 14.755], [4.039, 1.941, 14.878], [-0.007, 1.951, 14.907], [4.033, 8.094, 14.906], [0.005, 8.067, 14.939], [2.037, 6.213, 15.276], [2.006, 0.178, 15.309], [6.017, 6.205, 15.318], [6.036, 0.217, 15.437], [6.037, 9.201, 16.713], [6.035, 3.19, 16.729], [2.015, 9.201, 16.714], [2.018, 3.187, 16.721], [0.017, 11.125, 16.898], [0.02, 5.136, 16.915], [4.018, 11.118, 16.882], [4.022, 5.118, 16.92], [0.017, 1.384, 17.31], [0.015, 7.435, 17.351], [4.023, 1.36, 17.266], [4.028, 7.409, 17.278], [6.064, -0.088, 18.727], [6.058, 5.942, 18.721], [1.99, -0.092, 18.729], [1.997, 5.942, 18.727], [0.013, 9.658, 18.736], [0.019, 3.627, 18.738], [4.029, 9.631, 18.688], [4.023, 3.607, 18.7], [0.018, 1.288, 20.169], [0.018, 7.3, 20.189], [4.025, 1.353, 19.95], [4.028, 7.375, 19.971], [0.014, 10.982, 20.79], [0.016, 4.961, 20.784], [4.028, 11.131, 20.57], [4.03, 5.116, 20.579], [5.977, 3.158, 20.584], [5.983, 9.174, 20.578], [2.082, 3.156, 20.592], [2.075, 9.175, 20.58], [6.104, 0.206, 22.234], [6.11, 6.244, 22.238], [1.956, 0.206, 22.238], [1.949, 6.243, 22.24], [0.015, 2.562, 22.29], [0.015, 8.58, 22.307], [4.03, 2.124, 22.274], [4.03, 8.165, 22.274], [0.016, 4.817, 23.755], [0.016, 10.769, 23.725], [4.03, 4.434, 22.878], [4.032, 10.47, 22.863], [6.009, 2.98, 24.197], [5.967, 8.993, 24.233], [2.05, 2.98, 24.196], [2.091, 8.996, 24.231], [0.014, 1.038, 24.091], [0.014, 7.13, 24.151], [4.028, 0.646, 24.105], [4.028, 6.72, 24.101]]}}], "notes_on_the_results": {"notes": ["in cell 1 the two interfaces together are rich in the semiconductor's anions, as the search could choose among a face's endings and add atoms; a real contact with fewer to draw on could have another barrier", "in its cell the two crystals have mixed, so the interface isn't abrupt: the barrier there is that of the mixed layer found, and not of the contact's own crystal and face, and the interface energy includes the heat of that reaction, as far as this thin cell and short search let it go", "the search could add or remove atoms at the chemical potentials given, as if from a reservoir, and the interface energy includes what that gained; had the two crystals been their only source, with pure elements left over, the same cells would give 1.20 J/m², or less if those elements reacted in turn"]}, "run_times": ["structure search with the learned potential PET-MAD (191 atoms): 1,040 s on 16 vCPUs (AMD EPYC).", "r²SCAN relaxation in our DFT code (191 atoms): 172 s on 16 vCPUs (AMD EPYC).", "r²SCAN single point in our DFT code (191 atoms): 2,645 s on 16 vCPUs (Intel Xeon)."]}